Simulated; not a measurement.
{"formula": "C12H11Cl2N3Zn", "space_group": "P-1", "property": "spin–orbit splittings at the band edges", "method": {"name": "r²SCAN with spin–orbit coupling", "program": "dft", "known_error": "In our tests on 11 semiconductors with no atom heavier than tellurium, r²SCAN's split-off energies were typically 5% under the measured ones (in Carrier and Wei, arXiv:cond-mat/0403409), while its gaps are usually too narrow, and its spin splittings have had only one test against measurement (Sakano et al., arXiv:1205.3005)."}, "notes": ["The bands, and so the gap, were made self-consistent with spin–orbit coupling, with no atom moved.", "The crystal has an inversion, which with time reversal keeps every level twofold, so no band's spins are split.", "Coordinates of k are in the reciprocal axes of the conventional cell."], "caution": "The crystal's structure or ground state is in some doubt; see the notes after the results.", "values": {"r²SCAN_gap_without_the_coupling_eV": 1.48, "r²SCAN_gap_with_the_coupling_eV": 1.48, "valence_top_at": "zone-boundary point k = (0.5, 0.5, 0.5)", "conduction_bottom_at": "zone-boundary point k = (0, 0.5, 0)", "valence_spin_splitting_meV": 0, "valence_spin_splitting_coefficient_α_eV_Å": 0, "conduction_spin_splitting_meV": 0, "conduction_spin_splitting_coefficient_α_eV_Å": 0}, "structure": {"cell": {"a": 7.183, "b": 8.918, "c": 10.09, "alpha": 85.18, "beta": 83.15, "gamma": 75.79}, "sites": [["Zn", "2i", 0.2231, 0.1121, 0.257], ["C", "2i", 0.0157, 0.6873, 0.2485], ["C", "2i", 0.0328, 0.2676, 0.986], ["C", "2i", 0.0481, 0.6367, 0.1171], ["C", "2i", 0.0937, 0.16, 0.7303], ["C", "2i", 0.1488, 0.1188, 0.9636], ["C", "2i", 0.1743, 0.0658, 0.8334], ["C", "2i", 0.3362, 0.8918, 0.066], ["C", "2i", 0.4031, 0.4099, 0.6981], ["C", "2i", 0.415, 0.8127, 0.1853], ["C", "2i", 0.4395, 0.8227, 0.4112], ["C", "2i", 0.4485, 0.3281, 0.5826], ["C", "2i", 0.4728, 0.3388, 0.8156], ["N", "2i", 0.0858, 0.593, 0.3519], ["N", "2i", 0.2304, 0.0321, 0.0718], ["N", "2i", 0.3732, 0.8919, 0.2982], ["H", "2i", 0.0056, 0.307, 0.087], ["H", "2i", 0.0739, 0.6352, 0.4434], ["H", "2i", 0.1382, 0.5221, 0.0986], ["H", "2i", 0.1122, 0.1177, 0.6307], ["H", "2i", 0.1735, 0.4877, 0.3339], ["H", "2i", 0.2578, 0.95, 0.812], ["H", "2i", 0.3147, 0.5275, 0.6961], ["H", "2i", 0.3705, 0.8297, 0.9747], ["H", "2i", 0.3993, 0.3781, 0.4878], ["H", "2i", 0.4008, 0.8892, 0.4997], ["H", "2i", 0.4422, 0.3979, 0.9082], ["Cl", "2i", 0.0543, 0.793, 0.6262], ["Cl", "2i", 0.4152, 0.279, 0.2375]], "relaxed_in": "r²SCAN+rVV10", "starting_structure": "a measured one from the Crystallography Open Database"}, "ground_state": {"method": "r²SCAN+rVV10", "program": "dft", "energy_above_hull_meV_per_atom": 186, "magnetic_order": "none"}, "notes_on_the_results": {"notes": ["Without the coupling, neither edge is a threefold level that lies clear of the other bands, so no split-off energy is given.", "The remaining notes are on the crystal's structure and ground state.", "Its volume ends 6% smaller than in the measured structure from which it began. The calculation leaves out thermal and zero-point expansion.", "In our tests on crystals of molecules, so narrow a gap in r²SCAN+rVV10 was typically 25 to 40% narrower than HSE06's, which may itself be too narrow."]}, "run_times": {"this_property": ["r²SCAN single point, 2 runs (58 atoms): 4 s (18 k-points) and 11 s (72 k-points) on 16 vCPUs (AMD EPYC).", "r²SCAN single point with band energies, 3 runs (58 atoms, 18 k-points): from 13 s (bands at 15 k-points) to 47 s (bands at 96 k-points) on 16 vCPUs (Intel Xeon), summing to 88 s.", "r²SCAN+SOC single point with band energies (58 atoms, 18 k-points, with a search for the band edges over many further k-points): 34 s on 16 vCPUs (Intel Xeon).", "Together these used 37 vCPU-minutes."]}}